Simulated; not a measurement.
{"formula": "BaSbO2F", "space_group": "Cmcm", "property": "point defect", "of": {"defect": "F vacancy"}, "method": {"name": "HSE06 supercell at one k-point, with the atoms held where r²SCAN left them after a search in PBEsol, and corrected for its size", "program": "VASP 6.6.1, with our DFT code for the band gap and the permittivities, and pydefect 0.10.1 for the correction", "known_error": "Seven anion vacancies' levels were 0.5 eV from measured ones on average."}, "notes": ["Charges from +1 to −1 were calculated, in a supercell of 60 atoms whose images lie 10.7 Å apart. There, at one mean-value k-point, away from Γ, VASP relaxed seven defect structures with PBEsol, and then, with r²SCAN, the best at each charge that the defect held. A relaxation stops, often at its first step in the second functional, once it is predicted to gain under 4 meV more in the first or 8 meV in the second, and that gain is counted. One that runs out of steps may have up to 50 meV left. The size correction (after Kumagai and Oba) uses a static permittivity taken as 13 to 200 by axis. In our DFT code's perturbation theory with r²SCAN a polar vibration is too near zero in frequency to fix the permittivity, and that vibration is taken as real and very soft.", "VASP then ran HSE06 on three of the defect's structures and on the perfect cell, with the atoms held. Those are the states that were stable in r²SCAN or might become so, and the hybrid hasn't tested any other charge. The valence-band top is the perfect cell's highest level, moved by r²SCAN's step from its k-point to the true top, and the gap of 4.0 eV is HSE06's by our DFT code. These values leave out spin–orbit coupling, which hardly changes the ground state's gap.", "The remaining notes are on the crystal's structure and ground state.", "The gap in r²SCAN is typically 20 to 30% too narrow, by our tests."], "caution": "Some of these results are doubtful; see the notes after them.", "values": {"host_band_gap_eV": 4.0, "stable_charges": [1, 0, -1], "transition_levels": [{"charges": "+1/0", "above_valence_band_eV": 3.01, "below_conduction_band_eV": 0.99}, {"charges": "0/-1", "above_valence_band_eV": 3.7, "below_conduction_band_eV": 0.3}]}, "structure": {"cell": {"a": 5.56, "b": 12.583, "c": 5.328}, "sites": [["Ba", "4c", 0, 0.1456, 0.25], ["Sb", "4c", 0, 0.4282, 0.25], ["O", "8e", 0.2735, 0, 0], ["F", "4c", 0, 0.7573, 0.25]], "relaxed_in": "r²SCAN", "starting_structure": "a calculated one from the Open Quantum Materials Database"}, "ground_state": {"method": "r²SCAN", "program": "our DFT code", "energy_above_hull_meV_per_atom": 86, "magnetic_order": "none"}, "notes_on_the_results": {"notes": ["As the Fermi level rises through the gap, the defect's charge goes from +1 to 0, then −1. (+1/0) lies 3.01 eV above the valence-band top and 0.99 eV below the conduction-band bottom. (0/−1) lies 3.70 eV above the valence-band top and 0.30 eV below the conduction-band bottom.", "Counting from the valence-band top, the study from r²SCAN's energies, in the same gap, has (+1/0) at 2.89 eV; (0/−1) at 3.54 eV. Not all of that study's levels are settled.", "At a charge of +1, its 4 nearest Ba (at first 2.93 to 3.12 Å away) move about 0.2 Å outwards, and its 4 nearest Sb (at first 3.51 to 3.54 Å away) move about 0.05 Å inwards. At a charge of 0, with one unpaired electron and 56% of the atoms' spin on four Ba and two Sb, its 4 nearest Ba (at first 2.93 to 3.12 Å away) move about 0.15 Å outwards, and its 4 nearest Sb (at first 3.51 to 3.54 Å away) move about 0.1 Å inwards. At a charge of −1, its 4 nearest Ba (at first 2.93 to 3.12 Å away) move about 0.1 Å outwards, and its 4 nearest Sb (at first 3.51 to 3.54 Å away) move about 0.1 Å inwards.", "HSE06 often makes so wide a gap too narrow, by a few tenths of an eV or, in the widest, by over 2 eV, so levels may lie further from one edge or both than is given, and one just inside the true gap may be missed."]}, "run_times": {"this_property": ["Our DFT code, r²SCAN single point (10 atoms, 48 k-points): 17 s on 4 vCPUs (Intel Xeon).", "Our DFT code, HSE06 single point with band energies (10 atoms, 36 k-points, bands at 2 k-points): 81 s on 16 vCPUs (Intel Xeon).", "Our DFT code, r²SCAN single point with band energies (10 atoms, 162 k-points, bands at 4 k-points): 19 s on 4 vCPUs (Intel Xeon).", "Our DFT code, r²SCAN DFPT Γ-point phonons, permittivity and Born charges with their ground state (10 atoms, 48 k-points, further k-points of its own for the field's response): 20 s on 16 vCPUs (Intel Xeon).", "pydefect, finite-size charge corrections, 8 runs: 2 to 3 s each on 4 vCPUs, summing to 22 s.", "Its runs, timed or not, include those on the perfect crystal, and the semilocal search for the defect's structures."]}}